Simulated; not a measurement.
{"formula": "Os", "space_group": "P6_3/mmc", "property": "a first look at the mean thermal expansion and, from orthorhombic up, each axis's", "method": {"name": "quasi-harmonic phonons in a learned potential, starting from the crystal as relaxed in r²SCAN", "program": "the learned potential PET-OMAD", "settings": {"potential": "PET-OMAD"}, "run_in": "PET-OMAD", "by_quantity": ["bulk modulus: PET-OMAD, Reuss's bound at 300 K, on a structure that the potential relaxed and DFT didn't", "Grüneisen parameter: PET-OMAD, quasi-harmonic to first order, on a structure that the potential relaxed and DFT didn't, at 300 K", "heat capacity: PET-OMAD, quasi-harmonic to first order, at constant pressure, on a structure that the potential relaxed and DFT didn't, at 300 K", "linear thermal expansion: PET-OMAD, quasi-harmonic to first order, on a structure that the potential relaxed and DFT didn't, at 300 K; a mean over directions", "mean linear thermal expansion: PET-OMAD, quasi-harmonic to first order, on a structure that the potential relaxed and DFT didn't; a mean over directions"], "in_general": "The potential, not DFT, relaxes the crystal, whose phonons are calculated with it pulled and pushed. Grüneisen's relation gives the expansion, at the volume of 0 K. A potential's phonons can change erratically with strain. Which axis expands most is often wrong. The potential gives the forces and stresses. Our own scripts relax the crystal and take its compliance and force constants by finite differences, phonopy interpolates those, and the scripts sum over the modes.", "caveats": ["The phonons are on a dense mesh, with the crystal pulled and pushed a little. The axes are those of its cell in P6_3/mmc, with a = 2.73 and c = 4.31 Å. The values along them are very unsure: the length of our pulls alone can part two equivalent directions by 10 × 10⁻⁶/K, as it did when hcp Zr was treated as orthorhombic.", "In our test PET-OMAD ranked the axes rightly for only 11 of 22 crystals. It leaves out electrons, spins, defects, melting and other changes of phase, and any anharmonicity beyond the modes' shift with strain.", "This first-order formula was chosen here over the full quasi-harmonic one because it matched measured expansions better, and this crystal may have been among those compared."]}, "notes": ["Thermal expansion, quasi-harmonic to first order, in the learned potential PET-OMAD, which learned PBEsol. The potential itself relaxed the crystal, to 13.88 Å³ per atom, and every value here is for that structure, which DFT didn't relax. The phonons are on a dense mesh, with the crystal pulled and pushed a little. The axes are those of its cell in P6_3/mmc, with a = 2.73 and c = 4.31 Å. The values along them are very unsure: the length of our pulls alone can part two equivalent directions by 10 × 10⁻⁶/K, as it did when hcp Zr was treated as orthorhombic. In our test PET-OMAD ranked the axes rightly for only 11 of 22 crystals. It leaves out electrons, spins, defects, melting and other changes of phase, and any anharmonicity beyond the modes' shift with strain."], "values": {"mean_linear_thermal_expansion_at_300_K_by_a_learned_potential_in_10⁻⁶/K": 4.5, "mean_linear_thermal_expansion_from_300_to_1000_K_by_a_learned_potential_in_10⁻⁶/K": 4.7, "mean_Grüneisen_parameter_at_300_K_by_a_learned_potential": 1.77, "thermal_pressure_coefficient_at_300_K_by_a_learned_potential_in_MPa/K": 4.99, "Reuss_bulk_modulus_at_300_K_by_a_learned_potential_in_GPa": "364.7 (and 366.7 at 0 K without vibrations)", "heat_capacity_at_constant_pressure_at_300_K_by_a_learned_potential_in_J/(K·mol_of_atoms)": 23.7, "thermal_expansion_along_a_at_300_K_by_a_learned_potential_in_10⁻⁶/K": 3.9, "thermal_expansion_along_b_at_300_K_by_a_learned_potential_in_10⁻⁶/K": 3.9, "thermal_expansion_along_c_at_300_K_by_a_learned_potential_in_10⁻⁶/K": 5.8}, "structure": {"cell": {"a": 2.738, "c": 4.316}, "sites": [["Os", "2c", "1/3", "2/3", 0.25]], "relaxed_in": "r²SCAN", "starting_structure": "a measured one from the Crystallography Open Database"}, "notes_on_the_results": {"notes": ["At 300 K the mean linear coefficient is 4.5 × 10⁻⁶/K: 3.9 across c and 5.8 along c. The mean coefficient is 3.0 at 100 K, 4.2 at 200 K, 4.7 at 400 K, 4.7 at 500 K, 4.8 at 700 K, 4.8 at 1000 K and 4.8 at 1300 K, and averages 4.7 from 300 to 1000 K. The modes and the stiffness are kept as at 0 K, so a real crystal's coefficient usually rises further when hot.", "At 300 K the coefficient is the mean Grüneisen parameter, 1.77, times the heat capacity, 2.81 J/(K cm³), over three times the bulk modulus, 365.9 GPa by Reuss's bound, all at the volume that zero-point motion gives at 0 K. The first two multiply to the thermal pressure coefficient, by which the pressure rises at fixed volume: 4.99 MPa/K.", "The lowest third of the modes, at 129 cm⁻¹ on average, have a Grüneisen parameter of 1.72, and add 1.5 × 10⁻⁶/K to the mean coefficient. For the middle third (173 cm⁻¹) those are 1.78 and 1.5, and for the highest (210 cm⁻¹) 1.82 and 1.5.", "If the cell were held, the thermal pressure would grow by 4.53 across c and 6.03 along c, in MPa/K. The compliances that turn that into strain, at the volume of 0 K, are S₁₁ + S₁₂ = 1.21, S₁₃ = −0.27 and S₃₃ = 1.37 per TPa.", "Zero-point motion changes the static crystal's volume by +0.18%, and warming to 300 K by a further +0.28%. That takes the bulk modulus from the static crystal's 366.7 GPa to 364.7. The heat capacity at 300 K is 23.5 J/(K·mol of atoms) at constant volume, and 23.7 at constant pressure."]}, "run_times": {"this_calculation": ["The learned potential PET-OMAD, relaxation (2 atoms): 9 s on 4 vCPUs (AMD EPYC).", "The learned potential PET-OMAD, relaxation, and quasi-harmonic phonons in supercells (2-atom unit cell): 26 s on 4 vCPUs (AMD EPYC).", "Together these used 2.3 vCPU-minutes."]}}